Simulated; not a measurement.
{"material": "amorphous Lu₂Zn₂O₅ on Si", "family": "amorphous insulators on silicon, germanium and other cubic channels", "design": {"channel": "Si", "host": "Lu", "guest": "Zn", "share": 0.5, "nitrogen": 0}, "what": "one periodic stack of amorphous Lu₂Zn₂O₅ and Si(001), with two interfaces", "formula": "Lu28Zn28O86Si88", "method": "A stack is periodic, with two abrupt interfaces on Si(001), and has no native oxide, interlayer, hydrogen or fixed charge. The insulator has just enough extra anions to take the electrons of the faces' cut bonds. The insulator was melted and quenched between the faces by the learned potential PET-MAD, with every mass set to 25 u, under restraints that keep the channel whole, its back bonds free of anions, the anions apart and the film unpolarised. Then r²SCAN relaxed it for up to about eight steps at one k-point, with the channel's inner planes held, and lined up the two sides by the potentials at their atoms. The insulator's edges are medians over 6 cells of the glass alone, which PET-MAD quenched and r²SCAN relaxed. They are from PBE0 with 1/ε∞ of exact exchange, in one snapshot of PET-MAD's zero-point and 300 K vibrations. The channel's edges are HSE06's at r²SCAN's lattice, with the valence edge raised as spin–orbit coupling raises r²SCAN's. The code is our DFT code, but for the channel's lattice and spin–orbit shift and the glass's ε∞, which are VASP's.", "check_against_measurements": {"summary": "This method failed its check, against internal photoemission from one group on 12 channels and photoemission from seven groups on silicon. Between channels, a change in the insulator's conduction edge over the channel's valence edge was 0.68 eV off (root mean square), where 0.5 was allowed and predicting no change gives 0.70. A change of insulator was 0.69 eV off for electrons, against 0.64, and 0.87 for holes, against 0.92. Without silica, both were about twice as far off as predicting no change. Against internal photoemission, the conduction edges of insulators other than silica lay 0.5 eV too low on silicon, on average, and 0.5 eV too high on germanium. Barriers for holes were 0.7 eV too high on average, and Al₂O₃'s and HfO₂'s on silicon 0.9 to 2.3 eV too high. Nine of the alloy channels weren't compared, SiGe among them. The channel's gap, which the barrier for electrons subtracts, is unchecked, as are the density, the permittivity and the bonds.", "properties": {}}, "caveats": ["The potential feels no long-range field, and it sets where the ions near the interface end up, and so the interface's dipole. Melting eight pairs again in r²SCAN moved their mean barriers by up to 0.7 eV, and the standard errors leave that out.", "A stack has a gap if r²SCAN gives it over 0.3 eV at its one k-point. The others are averaged in, and the mean is unsound if they are the majority.", "By our own rule, a cell is partly crystallised if its cations' strongest Bragg peak is over half a perfect crystal's. Glassy ones have 0.15 to 0.4 of it, and some lie between.", "The hybrid's gaps of these glasses can miss those of real films by about 2 eV either way. Silica's is 9.9 eV against a measured 8.9 (Afanas'ev and Stesmans, 2000)."], "against_photoemission": "This very pair wasn't compared. In the check's LaLuO₃ on Si, the insulator's conduction edge over the channel's valence edge is 0.12 eV below one group's measured value, and the barrier for holes is 0.21 eV above what follows from that group's gap of the insulator. In the check's Lu₂O₃ on Si, the insulator's conduction edge over the channel's valence edge is 0.32 eV below one group's measured value, and the barrier for holes is 0.57 eV above what follows from that group's gap of the insulator. This design may miss by another amount.", "this_stack": {"electron_barrier_ev": 0.428, "hole_barrier_ev": 2.854, "r2scan_gap_at_one_k_point_ev": 0.927}, "mean_of_all_stacks": {"electron_barrier_ev": 0.753, "hole_barrier_ev": 2.529, "percent_with_a_gap": 60.0}, "partly_crystallised": false, "strongest_bragg_peak_of_the_cations": 0.246, "mean_atom_of_the_channel_faces": {"bonds_to_insulator_anions": 2.0, "bonds_to_insulator_cations": 0.0, "bonds_along_the_face": 0.0, "share_with_under_four_bonds": 0.0}, "largest_force_left_ev_angstrom": 0.304, "quench_ps": 15.3, "structure_from_learned_potential": {"lattice_angstrom": [[10.88, 0.0, 0.0], [0.0, 10.88, 0.0], [0.0, 0.0, 31.693]], "sites_fractional": [["Si", 0.99, 0.9812, 0.4313], ["Si", 0.2651, 0.2707, 0.4315], ["Si", 0.9859, 0.4864, 0.4291], ["Si", 0.2736, 0.7791, 0.4332], ["Si", 0.4869, 0.9866, 0.4321], ["Si", 0.7744, 0.284, 0.4277], ["Si", 0.4786, 0.4725, 0.425], ["Si", 0.77, 0.7825, 0.4314], ["Si", 0.1266, 0.3774, 0.3867], ["Si", 0.3719, 0.1238, 0.3895], ["Si", 0.13, 0.8767, 0.3873], ["Si", 0.372, 0.628, 0.3888], ["Si", 0.6277, 0.3762, 0.3832], ["Si", 0.8805, 0.1286, 0.3894], ["Si", 0.6268, 0.8816, 0.3874], ["Si", 0.8741, 0.6313, 0.3891], ["Si", 0.0023, 0.2499, 0.3441], ["Si", 0.2507, 0.0019, 0.3439], ["Si", 0.0029, 0.7502, 0.3446], ["Si", 0.25, 0.5042, 0.3439], ["Si", 0.4993, 0.2461, 0.344], ["Si", 0.753, 0.0059, 0.3446], ["Si", 0.5011, 0.7509, 0.3451], ["Si", 0.7524, 0.5062, 0.3433], ["Si", 0.125, 0.125, 0.3004], ["Si", 0.375, 0.375, 0.3004], ["Si", 0.125, 0.625, 0.3004], ["Si", 0.375, 0.875, 0.3004], ["Si", 0.625, 0.125, 0.3004], ["Si", 0.875, 0.375, 0.3004], ["Si", 0.625, 0.625, 0.3004], ["Si", 0.875, 0.875, 0.3004], ["Si", 0.0, 0.0, 0.2575], ["Si", 0.25, 0.25, 0.2575], ["Si", 0.0, 0.5, 0.2575], ["Si", 0.25, 0.75, 0.2575], ["Si", 0.5, 0.0, 0.2575], ["Si", 0.75, 0.25, 0.2575], ["Si", 0.5, 0.5, 0.2575], ["Si", 0.75, 0.75, 0.2575], ["Si", 0.125, 0.375, 0.2145], ["Si", 0.375, 0.125, 0.2145], ["Si", 0.125, 0.875, 0.2145], ["Si", 0.375, 0.625, 0.2145], ["Si", 0.625, 0.375, 0.2145], ["Si", 0.875, 0.125, 0.2145], ["Si", 0.625, 0.875, 0.2145], ["Si", 0.875, 0.625, 0.2145], ["Si", 0.0, 0.25, 0.1716], ["Si", 0.25, 0.0, 0.1716], ["Si", 0.0, 0.75, 0.1716], ["Si", 0.25, 0.5, 0.1716], ["Si", 0.5, 0.25, 0.1716], ["Si", 0.75, 0.0, 0.1716], ["Si", 0.5, 0.75, 0.1716], ["Si", 0.75, 0.5, 0.1716], ["Si", 0.125, 0.125, 0.1287], ["Si", 0.375, 0.375, 0.1287], ["Si", 0.125, 0.625, 0.1287], ["Si", 0.375, 0.875, 0.1287], ["Si", 0.625, 0.125, 0.1287], ["Si", 0.875, 0.375, 0.1287], ["Si", 0.625, 0.625, 0.1287], ["Si", 0.875, 0.875, 0.1287], ["Si", 0.9956, 0.0037, 0.0851], ["Si", 0.2479, 0.252, 0.0844], ["Si", 0.998, 0.5014, 0.0841], ["Si", 0.2456, 0.7527, 0.0847], ["Si", 0.4955, 0.0036, 0.0851], ["Si", 0.7476, 0.2512, 0.0845], ["Si", 0.4966, 0.5001, 0.0872], ["Si", 0.7492, 0.7492, 0.0869], ["Si", 0.121, 0.3773, 0.0397], ["Si", 0.3723, 0.1267, 0.0401], ["Si", 0.1159, 0.8755, 0.0417], ["Si", 0.3685, 0.6197, 0.0441], ["Si", 0.6131, 0.3718, 0.0435], ["Si", 0.8678, 0.1258, 0.0397], ["Si", 0.6205, 0.8726, 0.0455], ["Si", 0.8703, 0.6264, 0.042], ["Si", 0.0184, 0.2282, 0.9981], ["Si", 0.225, 0.0171, 0.9998], ["Si", 0.9677, 0.7752, 0.9983], ["Si", 0.265, 0.4843, 0.9968], ["Si", 0.4736, 0.2731, 0.9957], ["Si", 0.7536, 0.9774, 0.0003], ["Si", 0.5156, 0.7249, 0.0049], ["Si", 0.7177, 0.5175, 0.0039], ["O", 0.9448, 0.0249, 0.8109], ["Lu", 0.303, 0.6535, 0.6598], ["O", 0.6912, 0.4812, 0.8318], ["O", 0.3903, 0.8733, 0.4472], ["Zn", 0.8497, 0.4011, 0.8465], ["O", 0.9972, 0.4302, 0.6792], ["Zn", 0.2953, 0.6008, 0.8413], ["Lu", 0.9107, 0.7913, 0.747], ["Lu", 0.6021, 0.6264, 0.5142], ["O", 0.7657, 0.0631, 0.5415], ["O", 0.8739, 0.7374, 0.6826], ["O", 0.5538, 0.8061, 0.5403], ["O", 0.3793, 0.3662, 0.4382], ["O", 0.9267, 0.8012, 0.5454], ["Lu", 0.6108, 0.1364, 0.9007], ["O", 0.6243, 0.5835, 0.7446], ["Lu", 0.7224, 0.4738, 0.5923], ["O", 0.4874, 0.7997, 0.7947], ["O", 0.7464, 0.4589, 0.9579], ["Lu", 0.1056, 0.8934, 0.5276], ["Zn", 0.2858, 0.5136, 0.7597], ["O", 0.1253, 0.7166, 0.6552], ["O", 0.2246, 0.2555, 0.6847], ["O", 0.5449, 0.5451, 0.5743], ["Zn", 0.1006, 0.3304, 0.7181], ["Zn", 0.673, 0.8828, 0.9147], ["Zn", 0.1085, 0.1327, 0.9156], ["Zn", 0.1792, 0.3532, 0.8257], ["Lu", 0.5802, 0.4368, 0.7041], ["O", 0.7402, 0.4482, 0.6606], ["O", 0.377, 0.51, 0.7063], ["Zn", 0.5655, 0.7711, 0.6018], ["Lu", 0.2581, 0.1556, 0.5412], ["O", 0.4207, 0.7808, 0.6307], ["Zn", 0.4524, 0.3956, 0.8636], ["Lu", 0.6199, 0.175, 0.5198], ["O", 0.7726, 0.3257, 0.7405], ["O", 0.6759, 0.0113, 0.9583], ["O", 0.8166, 0.9608, 0.7324], ["O", 0.2887, 0.9667, 0.5377], ["Zn", 0.3402, 0.1322, 0.8328], ["O", 0.0069, 0.3809, 0.5472], ["O", 0.2141, 0.7537, 0.4797], ["Lu", 0.0567, 0.5943, 0.9075], ["O", 0.2644, 0.4923, 0.6225], ["O", 0.226, 0.0063, 0.6843], ["Lu", 0.626, 0.9331, 0.7669], ["O", 0.1893, 0.2059, 0.8624], ["O", 0.0448, 0.5297, 0.4745], ["O", 0.9125, 0.2807, 0.8102], ["Zn", 0.4328, 0.9064, 0.5157], ["Zn", 0.3754, 0.6258, 0.9263], ["Lu", 0.9101, 0.1995, 0.5595], ["Lu", 0.2894, 0.8589, 0.7709], ["O", 0.8825, 0.3821, 0.4407], ["O", 0.5135, 0.9536, 0.8905], ["Zn", 0.8547, 0.1374, 0.8523], ["O", 0.7732, 0.799, 0.7981], ["O", 0.3677, 0.3778, 0.9865], ["Lu", 0.0795, 0.4144, 0.6128], ["O", 0.0508, 0.989, 0.8864], ["Zn", 0.405, 0.9133, 0.9339], ["O", 0.053, 0.0082, 0.4759], ["Lu", 0.8585, 0.1334, 0.7623], ["O", 0.455, 0.1056, 0.6632], ["O", 0.7169, 0.7564, 0.4782], ["O", 0.4345, 0.9945, 0.7467], ["O", 0.4559, 0.763, 0.9594], ["O", 0.2272, 0.5474, 0.9518], ["O", 0.7177, 0.2871, 0.5744], ["Zn", 0.85, 0.3446, 0.9297], ["O", 0.6808, 0.1134, 0.791], ["O", 0.9233, 0.562, 0.6044], ["O", 0.1246, 0.1249, 0.9852], ["O", 0.862, 0.8791, 0.987], ["O", 0.4996, 0.3637, 0.6415], ["O", 0.9902, 0.2604, 0.9482], ["Lu", 0.7514, 0.873, 0.5389], ["O", 0.4967, 0.5257, 0.899], ["O", 0.0904, 0.8801, 0.7464], ["O", 0.7692, 0.5607, 0.5344], ["O", 0.2196, 0.2606, 0.5959], ["Lu", 0.8494, 0.2796, 0.675], ["O", 0.3531, 0.4449, 0.8158], ["O", 0.9147, 0.5958, 0.7749], ["Zn", 0.7282, 0.621, 0.7929], ["O", 0.5279, 0.034, 0.4796], ["Zn", 0.1682, 0.8573, 0.8771], ["O", 0.2603, 0.9763, 0.9521], ["Lu", 0.5726, 0.1928, 0.6225], ["O", 0.4582, 0.2185, 0.5591], ["Lu", 0.369, 0.1651, 0.7239], ["Lu", 0.4312, 0.9198, 0.6797], ["Lu", 0.9562, 0.592, 0.5347], ["Lu", 0.1162, 0.1149, 0.6356], ["O", 0.7314, 0.1276, 0.6565], ["Lu", 0.8771, 0.8631, 0.855], ["Zn", 0.8799, 0.5646, 0.6731], ["O", 0.9837, 0.948, 0.6437], ["Zn", 0.1376, 0.3926, 0.5048], ["Zn", 0.4343, 0.8473, 0.8493], ["O", 0.9678, 0.2439, 0.6214], ["O", 0.4924, 0.2264, 0.8483], ["Zn", 0.11, 0.0691, 0.8282], ["O", 0.3522, 0.7643, 0.715], ["O", 0.3118, 0.7391, 0.8817], ["O", 0.2272, 0.1358, 0.7759], ["O", 0.0755, 0.0752, 0.5643], ["Lu", 0.395, 0.4123, 0.5783], ["O", 0.0349, 0.7378, 0.859], ["O", 0.8927, 0.4966, 0.8943], ["Zn", 0.3317, 0.3776, 0.6652], ["O", 0.7469, 0.7429, 0.8926], ["Zn", 0.9226, 0.4194, 0.7653], ["O", 0.6227, 0.6282, 0.9889], ["O", 0.759, 0.2644, 0.8841], ["O", 0.1208, 0.7001, 0.561], ["O", 0.2843, 0.4716, 0.5273], ["O", 0.1214, 0.4178, 0.7694], ["O", 0.7115, 0.2486, 0.4713], ["Zn", 0.507, 0.7069, 0.7377], ["Lu", 0.6921, 0.5614, 0.8985], ["O", 0.608, 0.8599, 0.7025], ["O", 0.0195, 0.7208, 0.9556], ["Zn", 0.0646, 0.617, 0.8097], ["Zn", 0.2371, 0.6334, 0.5231], ["O", 0.5047, 0.2959, 0.7438], ["O", 0.2806, 0.9542, 0.8344], ["O", 0.8793, 0.8821, 0.4411], ["O", 0.7589, 0.0074, 0.8773], ["Zn", 0.111, 0.868, 0.6833], ["Lu", 0.6232, 0.2956, 0.7952], ["Zn", 0.1171, 0.0602, 0.7349], ["O", 0.5339, 0.5231, 0.4677], ["Lu", 0.9735, 0.7601, 0.6151], ["O", 0.5248, 0.2258, 0.9515], ["O", 0.9928, 0.1732, 0.7123], ["O", 0.2122, 0.2438, 0.4797], ["Lu", 0.7746, 0.9309, 0.6665], ["O", 0.1376, 0.5061, 0.8549], ["O", 0.228, 0.6704, 0.7879], ["O", 0.7325, 0.8279, 0.6063]]}, "structure_after_r2scan": {"lattice_angstrom": [[10.88, 0.0, 0.0], [0.0, 10.88, 0.0], [0.0, 0.0, 31.693]], "sites_fractional": [["Si", 0.9897, 0.9815, 0.4305], ["Si", 0.2669, 0.2702, 0.4301], ["Si", 0.9867, 0.4842, 0.4279], ["Si", 0.2731, 0.7797, 0.4318], ["Si", 0.4881, 0.9852, 0.4312], ["Si", 0.7732, 0.2847, 0.4263], ["Si", 0.4768, 0.475, 0.4245], ["Si", 0.7723, 0.7813, 0.4304], ["Si", 0.1268, 0.3757, 0.386], ["Si", 0.3737, 0.1234, 0.3891], ["Si", 0.1293, 0.878, 0.3867], ["Si", 0.3707, 0.6284, 0.3881], ["Si", 0.6268, 0.379, 0.3832], ["Si", 0.8796, 0.1287, 0.3893], ["Si", 0.6279, 0.8801, 0.3871], ["Si", 0.8759, 0.6309, 0.3889], ["Si", 0.0013, 0.2492, 0.3436], ["Si", 0.2515, 0.0021, 0.3434], ["Si", 0.0032, 0.7504, 0.3441], ["Si", 0.2499, 0.5034, 0.3433], ["Si", 0.5, 0.2474, 0.3437], ["Si", 0.7534, 0.0053, 0.3442], ["Si", 0.5008, 0.7509, 0.3446], ["Si", 0.7531, 0.5064, 0.343], ["Si", 0.125, 0.125, 0.3004], ["Si", 0.375, 0.375, 0.3004], ["Si", 0.125, 0.625, 0.3004], ["Si", 0.375, 0.875, 0.3004], ["Si", 0.625, 0.125, 0.3004], ["Si", 0.875, 0.375, 0.3004], ["Si", 0.625, 0.625, 0.3004], ["Si", 0.875, 0.875, 0.3004], ["Si", 0.0, 0.0, 0.2575], ["Si", 0.25, 0.25, 0.2575], ["Si", 0.0, 0.5, 0.2575], ["Si", 0.25, 0.75, 0.2575], ["Si", 0.5, 0.0, 0.2575], ["Si", 0.75, 0.25, 0.2575], ["Si", 0.5, 0.5, 0.2575], ["Si", 0.75, 0.75, 0.2575], ["Si", 0.125, 0.375, 0.2145], ["Si", 0.375, 0.125, 0.2145], ["Si", 0.125, 0.875, 0.2145], ["Si", 0.375, 0.625, 0.2145], ["Si", 0.625, 0.375, 0.2145], ["Si", 0.875, 0.125, 0.2145], ["Si", 0.625, 0.875, 0.2145], ["Si", 0.875, 0.625, 0.2145], ["Si", 0.0, 0.25, 0.1716], ["Si", 0.25, 0.0, 0.1716], ["Si", 0.0, 0.75, 0.1716], ["Si", 0.25, 0.5, 0.1716], ["Si", 0.5, 0.25, 0.1716], ["Si", 0.75, 0.0, 0.1716], ["Si", 0.5, 0.75, 0.1716], ["Si", 0.75, 0.5, 0.1716], ["Si", 0.125, 0.125, 0.1287], ["Si", 0.375, 0.375, 0.1287], ["Si", 0.125, 0.625, 0.1287], ["Si", 0.375, 0.875, 0.1287], ["Si", 0.625, 0.125, 0.1287], ["Si", 0.875, 0.375, 0.1287], ["Si", 0.625, 0.625, 0.1287], ["Si", 0.875, 0.875, 0.1287], ["Si", 0.999, 0.0004, 0.0844], ["Si", 0.2522, 0.2493, 0.0849], ["Si", 0.0003, 0.5006, 0.0847], ["Si", 0.2484, 0.7494, 0.0845], ["Si", 0.4998, 0.0005, 0.0855], ["Si", 0.7497, 0.2486, 0.0844], ["Si", 0.499, 0.4975, 0.087], ["Si", 0.7524, 0.7459, 0.0867], ["Si", 0.1268, 0.3774, 0.0414], ["Si", 0.3799, 0.125, 0.0407], ["Si", 0.1205, 0.8704, 0.0405], ["Si", 0.3717, 0.6164, 0.0433], ["Si", 0.616, 0.3689, 0.0433], ["Si", 0.8702, 0.1235, 0.039], ["Si", 0.6247, 0.8703, 0.0453], ["Si", 0.875, 0.6237, 0.0413], ["Si", 0.0263, 0.2287, 0.0006], ["Si", 0.2325, 0.0163, 0.0014], ["Si", 0.9734, 0.7695, 0.9969], ["Si", 0.2711, 0.4766, 0.9965], ["Si", 0.4805, 0.2684, 0.995], ["Si", 0.7604, 0.9706, 1.0], ["Si", 0.5213, 0.7212, 0.0051], ["Si", 0.7218, 0.5138, 0.0042], ["O", 0.9488, 0.012, 0.8165], ["Lu", 0.3064, 0.6468, 0.6613], ["O", 0.6998, 0.4573, 0.8324], ["O", 0.3904, 0.8727, 0.4462], ["Zn", 0.8518, 0.3661, 0.849], ["O", 0.9987, 0.4224, 0.6797], ["Zn", 0.3157, 0.5904, 0.8407], ["Lu", 0.9093, 0.7827, 0.7442], ["Lu", 0.6075, 0.623, 0.5137], ["O", 0.772, 0.0602, 0.5395], ["O", 0.876, 0.7312, 0.6805], ["O", 0.5574, 0.8027, 0.5398], ["O", 0.3787, 0.3674, 0.4376], ["O", 0.9288, 0.7974, 0.5444], ["Lu", 0.6262, 0.1237, 0.9013], ["O", 0.6156, 0.573, 0.7474], ["Lu", 0.727, 0.4665, 0.5919], ["O", 0.4857, 0.8022, 0.7958], ["O", 0.7517, 0.4528, 0.9582], ["Lu", 0.1082, 0.8903, 0.5258], ["Zn", 0.3045, 0.4936, 0.7629], ["O", 0.128, 0.7078, 0.6533], ["O", 0.2175, 0.2498, 0.682], ["O", 0.5498, 0.5443, 0.5755], ["Zn", 0.0998, 0.3237, 0.7196], ["Zn", 0.673, 0.8667, 0.9161], ["Zn", 0.1358, 0.1356, 0.9201], ["Zn", 0.1346, 0.3389, 0.8261], ["Lu", 0.5826, 0.4296, 0.7037], ["O", 0.7433, 0.4408, 0.6607], ["O", 0.3829, 0.5056, 0.7065], ["Zn", 0.5726, 0.7534, 0.6005], ["Lu", 0.2642, 0.1524, 0.5391], ["O", 0.4284, 0.7659, 0.6309], ["Zn", 0.448, 0.3859, 0.8683], ["Lu", 0.625, 0.1729, 0.5191], ["O", 0.7647, 0.3245, 0.7432], ["O", 0.682, 0.0019, 0.9575], ["O", 0.8236, 0.9613, 0.7339], ["O", 0.2923, 0.9628, 0.5371], ["Zn", 0.3502, 0.117, 0.8463], ["O", 0.0102, 0.3759, 0.5475], ["O", 0.214, 0.7539, 0.4787], ["Lu", 0.0644, 0.5847, 0.9061], ["O", 0.2674, 0.4859, 0.6235], ["O", 0.2247, 0.9997, 0.6834], ["Lu", 0.6242, 0.9301, 0.7638], ["O", 0.1952, 0.2012, 0.8624], ["O", 0.047, 0.5255, 0.4737], ["O", 0.9524, 0.2897, 0.8082], ["Zn", 0.4353, 0.9004, 0.5143], ["Zn", 0.3778, 0.6231, 0.9276], ["Lu", 0.9146, 0.1942, 0.5597], ["Lu", 0.288, 0.8679, 0.7707], ["O", 0.8818, 0.3822, 0.4399], ["O", 0.5149, 0.9487, 0.8911], ["Zn", 0.9038, 0.086, 0.8768], ["O", 0.7644, 0.7833, 0.794], ["O", 0.3713, 0.3694, 0.984], ["Lu", 0.0829, 0.4077, 0.6135], ["O", 0.0561, 0.0004, 0.8927], ["Zn", 0.408, 0.9117, 0.9358], ["O", 0.0533, 0.0073, 0.4754], ["Lu", 0.856, 0.1288, 0.7721], ["O", 0.4481, 0.0965, 0.6606], ["O", 0.7203, 0.7521, 0.4775], ["O", 0.4365, 0.9871, 0.7442], ["O", 0.4617, 0.7611, 0.9594], ["O", 0.23, 0.5391, 0.9515], ["O", 0.7208, 0.2813, 0.5735], ["Zn", 0.8657, 0.343, 0.9332], ["O", 0.6687, 0.1138, 0.7904], ["O", 0.9261, 0.5555, 0.6045], ["O", 0.1311, 0.124, 0.9893], ["O", 0.8677, 0.8734, 0.985], ["O", 0.5003, 0.3585, 0.6415], ["O", 0.0104, 0.2654, 0.9502], ["Lu", 0.7547, 0.8711, 0.5373], ["O", 0.4983, 0.5197, 0.901], ["O", 0.0887, 0.8648, 0.7445], ["O", 0.7738, 0.5534, 0.534], ["O", 0.2254, 0.2578, 0.5938], ["Lu", 0.8505, 0.2704, 0.6771], ["O", 0.4107, 0.4537, 0.813], ["O", 0.9238, 0.5914, 0.7757], ["Zn", 0.7298, 0.6024, 0.7931], ["O", 0.5301, 0.0315, 0.479], ["Zn", 0.1613, 0.8551, 0.8775], ["O", 0.2684, 0.9912, 0.9517], ["Lu", 0.569, 0.1876, 0.6219], ["O", 0.4615, 0.2161, 0.5584], ["Lu", 0.3572, 0.1509, 0.7213], ["Lu", 0.4401, 0.9081, 0.6784], ["Lu", 0.9599, 0.5866, 0.5336], ["Lu", 0.126, 0.1087, 0.6323], ["O", 0.7321, 0.1261, 0.6543], ["Lu", 0.8616, 0.8337, 0.8499], ["Zn", 0.8852, 0.558, 0.6712], ["O", 0.989, 0.9431, 0.6426], ["Zn", 0.1395, 0.3891, 0.5037], ["Zn", 0.4346, 0.8362, 0.8517], ["O", 0.9726, 0.2349, 0.6228], ["O", 0.4955, 0.2185, 0.8531], ["Zn", 0.1186, 0.0636, 0.8255], ["O", 0.3546, 0.7612, 0.7161], ["O", 0.311, 0.7319, 0.8828], ["O", 0.2187, 0.0946, 0.7724], ["O", 0.0813, 0.0703, 0.5634], ["Lu", 0.396, 0.4087, 0.5783], ["O", 0.0361, 0.7339, 0.8579], ["O", 0.9006, 0.4839, 0.8928], ["Zn", 0.3327, 0.3714, 0.6666], ["O", 0.7376, 0.7256, 0.8902], ["Zn", 0.9084, 0.418, 0.7654], ["O", 0.6276, 0.6244, 0.9886], ["O", 0.7971, 0.2307, 0.8896], ["O", 0.123, 0.6964, 0.5598], ["O", 0.2849, 0.4688, 0.5278], ["O", 0.1493, 0.408, 0.7686], ["O", 0.7093, 0.2502, 0.4701], ["Zn", 0.4783, 0.6771, 0.7502], ["Lu", 0.6945, 0.5437, 0.8981], ["O", 0.6198, 0.874, 0.6982], ["O", 0.0243, 0.7135, 0.9538], ["Zn", 0.082, 0.6129, 0.8076], ["Zn", 0.2392, 0.6308, 0.5212], ["O", 0.494, 0.2851, 0.7392], ["O", 0.2818, 0.95, 0.8387], ["O", 0.8787, 0.8831, 0.4412], ["O", 0.7611, 0.9807, 0.8768], ["Zn", 0.1164, 0.8579, 0.6817], ["Lu", 0.5968, 0.297, 0.7948], ["Zn", 0.0971, 0.0459, 0.7311], ["O", 0.527, 0.5264, 0.4682], ["Lu", 0.9756, 0.7559, 0.6135], ["O", 0.5365, 0.2202, 0.9511], ["O", 0.9815, 0.175, 0.7187], ["O", 0.2151, 0.2413, 0.4786], ["Lu", 0.7819, 0.9342, 0.6653], ["O", 0.1558, 0.5, 0.8531], ["O", 0.2465, 0.6662, 0.7886], ["O", 0.7364, 0.8273, 0.6053]]}, "definitions": "The barrier for holes is the channel's valence edge less the insulator's, and that for electrons is the insulator's conduction edge less the channel's. By our own rule, the glass's valence edge passes over one filled level for every 20 anions, which in oxides usually puts it 0.2 to 0.7 eV under the highest, and with nitrogen can put it further. Its conduction edge passes over up to as many empty levels that are spread over fewer than ten atoms.", "run_times": ["r²SCAN and HSE06 on the channel's crystal in our DFT code (8 atoms): 26 s on 16 vCPUs (Intel Xeon).", "melt, quench and vibrations of the glass with PET-MAD, 6 runs (117 atoms): 1,003 to 3,613 s each on 4 vCPUs (AMD EPYC, Intel Xeon).", "r²SCAN relaxation of the glass in our DFT code, 6 runs (117 atoms): 285 to 1,067 s each on 16 vCPUs (AMD EPYC, Intel Xeon).", "levels of the glass in our DFT code, once with HSE06 and twice with dielectric-dependent PBE0, 6 runs (117 atoms): 685 to 1,386 s each on 16 vCPUs (AMD EPYC, Intel Xeon).", "melt and quench of the insulator on the channel with PET-MAD, 10 runs (230 atoms): 539 to 2,230 s each on 16 vCPUs (AMD EPYC, Intel Xeon).", "r²SCAN relaxation of the stack in our DFT code, 10 runs (230 atoms): 140 to 418 s each on 16 vCPUs (AMD EPYC, Intel Xeon)."]}